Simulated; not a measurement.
{"formula": "Ca4Sb2S", "space_group": "I4/mmm", "property": "spin–orbit splittings at the band edges", "method": {"name": "r²SCAN with spin–orbit coupling", "program": "dft", "known_error": "In our tests on 11 semiconductors with no atom heavier than tellurium, r²SCAN's split-off energies were typically 5% under the measured ones (in Carrier and Wei, arXiv:cond-mat/0403409), while its gaps are usually too narrow, and its spin splittings have had only one test against measurement (Sakano et al., arXiv:1205.3005)."}, "notes": ["The bands, and so the gap, were made self-consistent with spin–orbit coupling, with no atom moved.", "The crystal has an inversion, which with time reversal keeps every level twofold, so no band's spins are split.", "Coordinates of k are in the reciprocal axes of the conventional cell.", "The remaining notes are on the crystal's structure and ground state.", "Without spin–orbit coupling, a narrow gap in r²SCAN+rVV10 of a compound of Sb, Te, Hg or Tl can be too wide as well as too narrow.", "With spin–orbit coupling a gap in r²SCAN+rVV10 is usually too narrow, so it needn't be nearer the real one than the gap without."], "structure": {"cell": {"a": 5.121, "c": 16.317}, "sites": [["Ca", "4c", 0, 0.5, 0], ["Ca", "4e", 0, 0, 0.1755], ["Sb", "4e", 0, 0, 0.3651], ["S", "2a", 0, 0, 0]], "relaxed_in": "r²SCAN+rVV10", "starting_structure": "a calculated one from the Alexandria database"}, "values": {"r²SCAN_gap_without_the_coupling_eV": 1.17, "r²SCAN_gap_with_the_coupling_eV": 1.05, "valence_top_at": "Γ", "conduction_bottom_at": "zone-boundary point k = (0, 0, 1)", "valence_split_off_energy_eV": 0.53, "valence_spin_splitting_meV": 0, "valence_spin_splitting_coefficient_α_eV_Å": 0, "conduction_spin_splitting_meV": 0, "conduction_spin_splitting_coefficient_α_eV_Å": 0}, "ground_state": {"method": "r²SCAN+rVV10", "program": "dft", "energy_above_hull_meV_per_atom": 96, "magnetic_order": "none"}, "notes_on_the_results": {"notes": ["Without the coupling, the valence edge at Γ has three levels within 220 meV. With it, the second pair of levels there lies 173 meV lower than the first, and the third 642 meV lower. That fits one threefold level which the crystal field has split, with a split-off energy of 529 meV, though the levels' orbitals weren't examined.", "Without the coupling, the conduction edge isn't a threefold level that lies clear of the other bands, so it gets no split-off energy.", "The remaining notes are on the crystal's structure and ground state.", "Another structure of this formula, one from the Materials Project in space group I-42d, lies 28 meV per atom below the crystal."]}, "run_times": {"this_property": ["r²SCAN single point, 2 runs (7 atoms): 5 s (75 k-points) and 11 s (200 k-points) on 4 vCPUs (AMD EPYC).", "r²SCAN single point with band energies, 2 runs (7 atoms, 75 k-points): 7 s (bands at 49 k-points) and 9 s (bands at 12 k-points) on 4 vCPUs (AMD EPYC).", "r²SCAN+SOC single point with band energies (7 atoms, 75 k-points, with a search for the band edges over many further k-points): 9 s on 16 vCPUs (AMD EPYC).", "Together these used 4.5 vCPU-minutes."]}}